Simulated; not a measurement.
{"formula": "MgTiIrAl", "space_group": "F-43m", "property": "point defect", "of": {"defect": "Ge on Al's site"}, "method": {"name": "HSE06 supercell at one k-point, with the atoms held where r²SCAN left them after a search in PBEsol, and corrected for its size", "program": "VASP 6.6.1, with our DFT code for the band gap and the permittivities, and pydefect 0.10.1 for the correction"}, "notes": ["Charges from +1 to −1 were calculated, in a supercell of 52 atoms whose images lie 9.8 Å apart. There, at one mean-value k-point, away from Γ, VASP relaxed ten defect structures with PBEsol, and then, with r²SCAN, the best at each charge that the defect held. A relaxation stops, often at its first step in the second functional, once it is predicted to gain under 4 meV more in the first or 8 meV in the second, and that gain is counted. One that runs out of steps may have up to 50 meV left. The size correction (after Kumagai and Oba) uses a static permittivity of 36.", "Only the nearest neighbours are listed, so longer bonds may be left out.", "The remaining notes are on the crystal's structure and ground state.", "In an intermetallic compound, boride, carbide or silicide of a transition metal, the gap in r²SCAN can be too wide as well as too narrow."], "caution": "Some of these results are doubtful; see the notes after them.", "values": {"host_band_gap_eV": 1.62, "stable_charges": [1, 0], "transition_levels": [{"charges": "+1/0", "above_valence_band_eV": null, "below_conduction_band_eV": null}]}, "structure": {"cell": {"a": 6.215}, "sites": [["Mg", "4a", 0, 0, 0], ["Ti", "4c", 0.25, 0.25, 0.25], ["Ir", "4b", 0.5, 0.5, 0.5], ["Al", "4d", 0.75, 0.75, 0.75]], "relaxed_in": "r²SCAN", "starting_structure": "a calculated one from the Open Quantum Materials Database"}, "ground_state": {"method": "r²SCAN", "program": "our DFT code", "energy_above_hull_meV_per_atom": 7, "magnetic_order": "none"}, "notes_on_the_results": {"notes": ["VASP then ran HSE06 on two of the defect's structures and on the perfect cell, with the atoms held. Those are the states that were stable in r²SCAN or might become so, and the hybrid hasn't tested any other charge. The valence-band top is the perfect cell's highest level, moved by r²SCAN's step from its k-point to the true top, and the gap of 1.6 eV is HSE06's by our DFT code. These values leave out spin–orbit coupling, which narrows the ground state's gap by 0.07 eV.", "A carrier is widely spread in the hybrid. In so small a cell its exchange with itself and the size correction then make its level too deep, so that isn't settled.", "As the Fermi level rises through the gap, the defect's charge goes from +1 to 0. (+1/0) isn't settled, and came out 1.47 eV above the valence-band top and 0.15 eV below the conduction-band bottom. No negative state was found to be stable in the gap.", "Counting from the valence-band top, the study from r²SCAN's energies, in the same gap, has (+1/0) shallow, under 0.01 eV from the conduction-band bottom by a hydrogen-like model.", "At a charge of +1, it has 4 Ir at 2.70 Å, 4 Mg at 2.70 Å and 6 Ti at 3.11 Å, where Al had 4 Mg at 2.69 Å, 4 Ir at 2.69 Å and 6 Ti at 3.11 Å. At a charge of 0, with one unpaired electron and 48% of the atoms' spin on one Ti, it has 4 Ir at 2.70 Å, 4 Mg at 2.70 Å and 6 Ti at 3.11 Å, where Al had 4 Mg at 2.69 Å, 4 Ir at 2.69 Å and 6 Ti at 3.11 Å.", "At a charge of 0, HSE06 leaves a force of 0.8 eV/Å, net of any in the perfect cell, on an atom, so that state might gain up to some tenths of an eV by relaxing. At a charge of 0 a carrier has a wide orbital, which in so small a cell gains up to 0.17 eV too much by exchange with itself, so it may be bound that much less.", "At a charge of −1 the extra electrons spread widely from each of the search's usual starting structures that settled in PBEsol, whose conduction band lies too low. So four distorted starting structures were relaxed again at a k-point where that band lies 0.14 eV higher. None gave a settled structure with those electrons localised in the gap. A DX centre isn't ruled out."], "on_the_method": {"known_error": "Twenty donors' levels were 0.13 eV from measured ones on average, but the eight deeper than 0.1 eV were 0.3 off and the worst 1.2."}}, "run_times": {"this_property": ["Our DFT code, r²SCAN single point (4 atoms, 6×6×6 k-mesh): 4 s on 4 vCPUs (Intel Xeon).", "Our DFT code, HSE06 single point with band energies (4 atoms, 6×6×6 k-mesh, bands at 2 k-points): 13 s on 16 vCPUs (Intel Xeon).", "Our DFT code, r²SCAN single point with band energies (4 atoms, 7×7×7 k-mesh, bands at 4 k-points): 5 s on 4 vCPUs (Intel Xeon).", "Our DFT code, r²SCAN DFPT Γ-point phonons, permittivity and Born charges with their ground state (4 atoms, 7×7×7 k-mesh, further k-points of its own for the field's response): 17 s on 4 vCPUs (Intel Xeon).", "pydefect, finite-size charge corrections, 10 runs: 2 to 3 s each on 4 vCPUs, summing to 25 s.", "Its runs, timed or not, include those on the perfect crystal, and the semilocal search for the defect's structures."]}}